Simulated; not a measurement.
{"formula": "SrMnCl6", "space_group": "C2/c", "property": "relaxed structure and formation energy", "method": {"name": "r²SCAN+U+rVV10 (U = 1.7 eV on Mn)", "program": "dft", "known_error": "On oxides and halides with a U in our tests, it missed measured formation enthalpies by 0.03 eV per atom and volumes by 2% on average. Its competing phases and elements may have used any of our builds. Put on one zero, their energies agreed within 0.13 meV per atom in nine of ten, but about one magnetic run in fifty ended in another state."}, "notes": ["A learned potential took the relaxation's first steps, and DFT finished it. No distortion of lower symmetry was looked for, except any that an order of spins or orbitals brings, so the crystal may be unstable against one.", "The hull is built from a list of measured and predicted phases of these elements, in the same method. Most of those were relaxed by a learned potential and then loosely by DFT, which in a few left the potential's cell as it was.", "The energies of the metals with a U, and of O₂, F₂ and Cl₂, each have a shift that is fitted to measured formation enthalpies.", "A label such as Cl1 counts that element's sites, in the structure's order.", "Our list of phases has no other structure of this formula, so none was compared.", "In our tests on five chlorides and bromides, the gap in r²SCAN with a U was up to 1.5 eV too narrow.", "r²SCAN+U+rVV10 can choose the wrong magnetic order, or give one to a crystal that really has none."], "values": {"formation_energy_eV_per_atom": -1.687, "energy_above_hull_meV_per_atom": 11, "band_gap_eV": 1.03, "gap_is_direct": false, "least_direct_gap_eV": 1.1, "density_g_per_cm3": 3.04, "volume_Å3_per_atom": 24.29, "magnetic_order": "ferromagnetic", "kind_of_order_is_decided_in_this_method": true, "net_moment_μB_per_formula_unit": 3.0, "dimensions_of_bonding": 3, "is_polar": false, "nearest_neighbours_Å": {"Mn–Cl": 2.27, "Sr–Cl": 2.97}, "neighbours": {"Sr": "10 Cl at 2.97 to 3.33 Å", "Mn": "6 Cl (2 at 2.27, 2 at 2.29 and 2 at 2.30 Å) [MnCl₆ octahedron]", "Cl1": "1 Mn at 2.27 Å and 1 Sr at 2.97 Å", "Cl2": "1 Mn at 2.30 Å and 2 Sr at 3.12 and 3.33 Å", "Cl3": "1 Mn at 2.29 Å and 2 Sr at 3.04 and 3.10 Å"}, "shortest_distances_of_other_pairs_Å": {"Sr–Mn": 3.83}, "lowest_mixture_of_other_formulas": [{"formula": "MnCl3", "space_group": "P-1", "share_of_atoms": 0.5, "formation_energy_eV_per_atom": -1.253, "structure_is_by_analogy": true}, {"formula": "SrCl2", "space_group": "Pnma", "share_of_atoms": 0.375, "formation_energy_eV_per_atom": -2.857, "structure_is_by_analogy": true}, {"formula": "Cl2", "share_of_atoms": 0.125}], "energy_above_that_mixture_meV_per_atom": 11}, "structure": {"cell": {"a": 9.319, "b": 8.302, "c": 10.053, "beta": 92.13}, "sites": [["Sr", "4e", 0, 0.5297, 0.25], ["Mn", "4c", 0.25, 0.25, 0], ["Cl", "8f", 0.0238, 0.1839, 0.9272], ["Cl", "8f", 0.1874, 0.2224, 0.2176], ["Cl", "8f", 0.1872, 0.4829, 0.5015]], "relaxed_in": "r²SCAN+U+rVV10 (U = 1.7 eV on Mn)", "before_relaxation": {"source": "a guess, made by putting other elements into another crystal's structure, and relaxing or resizing it with learned potentials", "space_group": "C2/c", "cell": {"a": 9.314, "b": 8.752, "c": 10.016, "beta": 91.33}, "sites": [["Sr", "4e", 0, 0.5316, 0.25], ["Mn", "4c", 0.25, 0.25, 0], ["Cl", "8f", 0.0219, 0.1966, 0.9355], ["Cl", "8f", 0.1916, 0.2312, 0.2194], ["Cl", "8f", 0.1938, 0.496, 0.501]]}}, "notes_on_the_results": {"notes": ["Through its 10 Cl, Sr shares faces with 2 Mn, edges with 2 Sr and 2 Mn, and corners with 4 Sr. Through its 6 Cl, Mn shares faces with 2 Sr, and edges with 2 Sr.", "The formation energy is relative to fcc Sr (ferromagnetic in r²SCAN+rVV10, unlike the real metal; the moments lower that metal by about 8 meV per Sr atom), Mn's fitted energy and Cl₂'s fitted energy.", "The SrCl₂ in the mixture lies 9 meV per atom below a measured form, which is in space group Fm-3m (COD 1541509).", "Occupations of the d shells' natural orbitals, out of 1 for each spin, with U = 1.7 eV on Mn: Mn, majority 1.00 × 3, 0.64 × 2 and minority 0.33, 0.31, 0.10 × 2, 0.08.", "The band gap is indirect, from a point near k = (0, 0.28, 0) to the zone-boundary point k = (1, 0, 0). Both edges of the gap belong to the majority spin. The least direct gap within one spin lies at a point near k = (0.22, 0, −0.04). Here k is in the reciprocal axes of the conventional cell."]}, "run_times": {"relaxation_and_ground_state": ["The learned potential PET-OMat, first guess at the structure, which DFT may not use (16 atoms): 13 s on 4 vCPUs (Intel Xeon).", "r²SCAN+U+rVV10 single point, 15 runs (spin-polarised): from 7 s (16 atoms, 32 k-points, light settings) to 66 s (64 atoms, 8 k-points, light settings) on 16 vCPUs, summing to 5.1 min.", "r²SCAN+U+rVV10 relaxation (16 atoms, 30 k-points, spin-polarised, 7 steps): 28 s on 16 vCPUs (Intel Xeon).", "r²SCAN+U+rVV10 single point with band energies, 3 runs (16 atoms, 100 k-points, spin-polarised): from 16 s (bands at 35 k-points) to 68 s (bands at 53 k-points) on 16 vCPUs, summing to 2.0 min.", "Together these used 2.0 vCPU-hours."]}}